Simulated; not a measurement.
{"formula": "Ti4Ru5Al", "space_group": "P4/mmm", "property": "Bader charges", "method": {"name": "r²SCAN, with Bader's analysis of the density", "program": "our DFT code", "known_error": "In our tests on over 100 crystals, our DFT code's and VASP's mean charges of an element differed by 0.01 e in the median, and by about 0.3 e at most, in perchlorates, where our DFT code's match a calculation with all the electrons."}, "notes": ["Sites are numbered by element in the order of the structure's list, and are given only where an element's atoms differ by 0.05 e or more.", "A Bader charge is not an oxidation state: in a salt it's usually smaller, and in an alloy it also counts how the atoms share the space.", "Our own script averages the atoms' charges, and gives any maximum of the density on a bond between two like atoms of a non-metal or metalloid to those atoms.", "Electrons between the atoms, as in an electride, count as an atom's unless the density has a maximum there."], "values": {"mean_charges_e": {"Ti": 1.45, "Ru": -1.54, "Al": 1.89}, "charges_of_unlike_sites_e": {"Ru1": -1.42, "Ru2": -1.41, "Ru3": -1.74}, "mean_basin_volumes_Å3": {"Ti": 9.0, "Ru": 20.0, "Al": 5.8}}, "structure": {"cell": {"a": 3.056, "c": 15.209}, "sites": [["Ti", "2g", 0, 0, 0.102], ["Ti", "2g", 0, 0, 0.306], ["Ru", "1c", 0.5, 0.5, 0], ["Ru", "2h", 0.5, 0.5, 0.2006], ["Ru", "2h", 0.5, 0.5, 0.4011], ["Al", "1b", 0, 0, 0.5]], "relaxed_in": "r²SCAN", "starting_structure": "a calculated one from the Open Quantum Materials Database"}, "ground_state": {"method": "r²SCAN", "program": "our DFT code", "energy_above_hull_meV_per_atom": 11, "magnetic_order": "none"}, "run_times": {"this_property": ["Our DFT code, r²SCAN single point with Bader charges (10 atoms, 676 k-points): 30 s on 4 vCPUs (AMD EPYC)."]}}